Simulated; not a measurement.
{"formula": "BaZrS3", "space_group": "Pnma", "property": "lattice thermal conductivity", "of": {"temperature_K": 600}, "method": {"name": "the phonons' Boltzmann equation with three-phonon, four-phonon and isotope scattering, and wave-like tunnelling between branches, on forces from r²SCAN+rVV10", "program": "The DFT code, phono3py 4.13 and FourPhonon 1.3, with our own scripts for the force constants", "known_error": "In our tests near 300 K, some in PBEsol, crystals that were too anharmonic for this method or had imaginary modes came out at 0.3 to 4 times the measured value."}, "notes": ["The crystal is taken as perfectly ordered, and any mixing of its elements on one kind of site, as in a solid solution, would usually lower the conductivity, and greatly if their masses differ widely.", "An element's sites are numbered in the order in which the structure lists them.", "Wavevectors q are in the reciprocal axes of the conventional cell.", "The remaining notes are on the crystal's structure and ground state.", "The gap in r²SCAN+rVV10 is typically 20 to 30% too narrow, by our tests."], "caution": "Some of these results are doubtful; see the notes after them.", "values": {"conductivity_W_per_m_K": null}, "structure": {"cell": {"a": 7.098, "b": 9.993, "c": 7.011}, "sites": [["Ba", "4c", 0.0467, 0.25, 0.4902], ["Zr", "4a", 0, 0, 0], ["S", "4c", 0.4951, 0.25, 0.5633], ["S", "8d", 0.2105, 0.533, 0.7105]], "relaxed_in": "r²SCAN+rVV10", "starting_structure": "a calculated one from the Materials Project"}, "ground_state": {"method": "r²SCAN+rVV10", "program": "dft", "energy_above_hull_meV_per_atom": 0, "magnetic_order": "none"}, "notes_on_the_results": {"notes": ["The conductivity isn't settled, since at 600 K the calculated widths of its phonons are on average 9.8% of their frequencies, and we trust this perturbation theory only up to 8%. The fitted force constants give no imaginary phonon.", "The solution itself came to 1.18 W/(m K), as a mean over directions. That and the figures below may be far off, and count as no values. In our tests, crystals that were too anharmonic mostly came out at 0.4 to 0.9 times their measured conductivities, but CuI at 4 times. The force constants were fitted to the forces in 70 randomly displaced supercells, with Born charges found by perturbation theory with r²SCAN.", "By direction, the solution came to 1.17 W/(m K) along a, 1.26 along b and 1.12 along c.", "The heat capacity is 1.63 MJ/(m³ K). In displacements as large as classical thermal motion's, the cubic forces are 25% of the harmonic ones. The strongest bonds set that figure, which says little of a loosely held atom. Over all the modes, most of which carry little heat, the phonons' widths are on average 9.8% of their frequencies. Four-phonon collisions make 17% of the scattering of those that carry the heat.", "Half of the heat is carried by phonons below 83 cm⁻¹, and nine tenths below 167, in a spectrum that reaches 426 and whose widest gap runs from 251 to 283. Half is carried by free paths of over 3.0 nm, in modes that hold 2.4% of the heat capacity. Half is carried by phonons that are faster than 2.7 km/s, and half by those that live longer than 0.84 ps. These medians follow whichever modes still carry the heat, so more scattering can raise them.", "By frequency, in steps of 25 cm⁻¹ from zero, the shares of the heat are 15, 26, 4, 28, 6, 8, 3, 4 and 3%, with 2% above 225. By branch, counted from the lowest at each wavevector, the first 6 carry 16, 13, 13, 1, 1 and 0%, and the other 54 together 57%.", "These are the 8 modes with the largest shares of the heat on this mesh of 405 wavevectors, each with its number of equivalent wavevectors, its frequency, speed and lifetime, and their joint share: branch 3 at q = (0, 0, 1/9), ×2, 25 cm⁻¹, 4.4 km/s, 14 ps, 2.5%; branch 1 at q = (1/9, 0, 0), ×2, 15 cm⁻¹, 2.8 km/s, 34 ps, 2.5%; branch 3 at q = (1/9, 0, 0), ×2, 27 cm⁻¹, 4.7 km/s, 10 ps, 2.2%; branch 3 at q = (0, 1/5, 1/9), ×4, 44 cm⁻¹, 4.5 km/s, 5.2 ps, 2.2%; branch 2 at q = (0, 1/5, 0), ×2, 19 cm⁻¹, 2.7 km/s, 21 ps, 2.0%; branch 1 at q = (1/9, 1/5, 1/9), ×8, 24 cm⁻¹, 2.3 km/s, 10 ps, 1.8%; branch 2 at q = (1/9, 0, 1/9), ×4, 21 cm⁻¹, 2.5 km/s, 14 ps, 1.6%; branch 3 at q = (0, 1/5, 0), ×2, 36 cm⁻¹, 4.6 km/s, 5.3 ps, 1.5%. The modes nearest Γ also stand for the longer waves that the mesh misses, so their shares, and those of the lowest frequencies, depend on the mesh. The four-phonon rates are sampled at random, so the lifetime and share of a mode that is scattered mostly that way can be far off.", "It would be 12% higher without four-phonon scattering, the same with one isotope of each element, and 1% lower by relaxation times, which treat every collision as resisting the flow. Tunnelling between modes gives 41% of it, or 0.48 W/(m K), which is left out of the shares of the heat above. Our own correction for the longest sound waves, which phono3py's mesh samples poorly, gives 6% of the conductivity. In grains of 100 nm, whose walls scatter every phonon, it is 1.11 W/(m K), or 94% as much. Of the heat in those grains, tunnelling aside, half is carried below 88 cm⁻¹ and nine tenths below 179, and the lowest three branches carry 35%. With the bulk crystal's tunnelling, the conductivity within such a grain is 1.08 W/(m K) along a, 1.18 along b and 1.06 along c. Tunnelling isn't calculated again for the mean values without four-phonon scattering, with one isotope of each element and in grains, but is held at 0.48 W/(m K).", "By the fitted force constants, the lowest optical mode at Γ is 54 cm⁻¹, with 61% of its kinetic energy on Ba, 23% on Zr and 16% on S (15% on S2); and the lowest mode of the waves that double the cell, at q = (1/2, 0, 1/2), is 34 cm⁻¹, with 66% of its kinetic energy on Ba, 19% on S (15% on S1) and 14% on Zr. Under 40 cm⁻¹ the fit can be off by tens of cm⁻¹, and can hide a weak instability.", "At 600 K its phonons are strongly damped. Heat then also shifts their frequencies, which is left out, and can change the value by a third or more.", "A separate calculation of its harmonic spectrum, by frozen waves, found no imaginary mode at its own wavevectors."]}, "run_times": {"this_property": ["Drawing of randomly displaced supercells: 2 s on 4 vCPUs (Intel Xeon).", "r²SCAN+rVV10 single point, 74 runs: from 10 s (60 atoms, 4 k-points) to 74 s (100 atoms, 12 k-points) on 16 vCPUs, summing to 30 min.", "r²SCAN DFPT permittivity and Born charges with their ground state (20 atoms, 72 k-points, further k-points of its own for the field's response): 1.7 min on 16 vCPUs (AMD EPYC).", "phono3py and FourPhonon, phonon Boltzmann transport with three-phonon scattering and randomly sampled four-phonon processes, after a fit of force constants to given forces (20 atoms, 405 three-phonon q-points): 4.5 min on 16 vCPUs (Intel Xeon).", "Together these used 9.6 vCPU-hours."]}}